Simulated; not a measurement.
{"formula": "Nb3Cl8", "space_group": "P-3m1", "property": "Bader charges", "method": {"name": "r²SCAN+rVV10, with Bader's analysis of the density", "program": "our DFT code", "known_error": "In our tests on over 100 crystals, our DFT code's and VASP's mean charges of an element differed by 0.01 e in the median, and by about 0.3 e at most, in perchlorates, where our DFT code's match a calculation with all the electrons."}, "notes": ["Sites are numbered by element in the order of the structure's list, and are given only where an element's atoms differ by 0.05 e or more.", "A Bader charge is not an oxidation state: in a salt it's usually smaller, and in an alloy it also counts how the atoms share the space.", "Our own script averages the atoms' charges, and gives any maximum of the density on a bond between two like atoms of a non-metal or metalloid to those atoms.", "The remaining notes are on the crystal's structure and ground state.", "r²SCAN+rVV10 can choose the wrong magnetic order, or give one to a crystal that really has none."], "caution": "The crystal's structure or ground state is in some doubt; see the notes after the results.", "values": {"mean_charges_e": {"Nb": 1.61, "Cl": -0.6}, "charges_of_unlike_sites_e": {"Cl1": -0.57, "Cl2": -0.65, "Cl3": -0.63, "Cl4": -0.58}, "mean_basin_volumes_Å3": {"Nb": 13.2, "Cl": 25.2}}, "structure": {"cell": {"a": 6.74, "c": 12.266}, "sites": [["Nb", "6i", 0.4714, 0.5286, 0.2465], ["Cl", "2d", "1/3", "2/3", 0.0971], ["Cl", "2d", "1/3", "2/3", 0.6437], ["Cl", "6i", 0.1643, 0.8357, 0.8636], ["Cl", "6i", 0.168, 0.832, 0.3804]], "relaxed_in": "r²SCAN+rVV10", "starting_structure": "a calculated one from the Materials Project"}, "ground_state": {"method": "r²SCAN+rVV10", "program": "our DFT code", "energy_above_hull_meV_per_atom": 0, "magnetic_order": "antiferromagnetic", "kind_of_order_is_decided_in_this_method": false}, "notes_on_the_results": {"notes": ["The remaining notes are on the crystal's structure and ground state.", "The magnetic order is undecided, since the lowest states are too close to rank with confidence.", "The gap depends on the order: in r²SCAN+rVV10 and on the same k-points, another state, with a net moment of 1.0 μB per formula unit, has a gap that is 0.12 eV narrower.", "In r²SCAN+rVV10, a gap as narrow as this crystal's is often half the real one, or less."]}, "run_times": {"this_property": ["Our DFT code, r²SCAN+rVV10 single point with Bader charges (22 atoms, 108 k-points, spin-polarised): 51 s on 16 vCPUs (AMD EPYC)."]}}